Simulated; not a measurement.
{"formula": "In4S3", "space_group": "Pnnm", "property": "electric field gradients and quadrupole couplings", "method": {"name": "r²SCAN+rVV10", "program": "dft", "known_error": "In our tests on 74 crystals, 83 quadrupole couplings of various elements lay typically 10% from the measured ones, and within 25% four times in five, though small ones can be far off."}, "notes": ["The gradients are for atoms at rest. Vzz is the tensor's principal value of largest size. A coupling is the size of eQVzz/h, for the isotope's tabulated quadrupole moment Q (Stone, IAEA, INDC(NDS)-0833, 2021). A site's number counts its element's sites in the structure's order.", "Spin–orbit coupling is left out, which can move the gradients at and beside In. In our tests it moved some heavy elements' by next to nothing, and Bi's in Bi₂Se₃ by over half."], "caution": "The crystal's structure or ground state is in some doubt; see the notes after the results.", "structure": {"cell": {"a": 12.132, "b": 14.986, "c": 3.9}, "sites": [["In", "4g", 0.0274, 0.1889, 0], ["In", "4g", 0.106, 0.4242, 0], ["In", "4g", 0.1412, 0.0288, 0], ["In", "4g", 0.1618, 0.7062, 0], ["S", "4g", 0.3394, 0.095, 0], ["S", "4g", 0.3368, 0.4242, 0], ["S", "4g", 0.3573, 0.766, 0]], "relaxed_in": "r²SCAN+rVV10", "starting_structure": "a guess, made by putting other elements into another crystal's structure, and relaxing or resizing it with learned potentials"}, "values": {"sites": {"In1": {"Vzz_1e21_V_per_m2": -24.7, "asymmetry": 0.2, "Vzz_axis": "towards a neighbouring In", "isotope": "115In", "quadrupole_coupling_size_MHz": 461, "highest_NQR_line_MHz": 76.6}, "In2": {"Vzz_1e21_V_per_m2": -11.7, "asymmetry": 0.34, "Vzz_axis": "towards a neighbouring S", "isotope": "115In", "quadrupole_coupling_size_MHz": 218, "highest_NQR_line_MHz": 36.0}, "In3": {"Vzz_1e21_V_per_m2": -14.1, "asymmetry": 0.55, "Vzz_axis": "towards a neighbouring In", "isotope": "115In", "quadrupole_coupling_size_MHz": 263, "highest_NQR_line_MHz": 42.7}, "In4": {"Vzz_1e21_V_per_m2": -14.1, "asymmetry": 0.13, "Vzz_axis": "towards a neighbouring In", "isotope": "115In", "quadrupole_coupling_size_MHz": 264, "highest_NQR_line_MHz": 43.9}, "S1": {"Vzz_1e21_V_per_m2": -4.43, "asymmetry": 0.03, "isotope": "33S", "quadrupole_coupling_size_MHz": 7.43, "highest_NQR_line_MHz": 3.72}, "S2": {"Vzz_1e21_V_per_m2": -5.17, "asymmetry": 0.75, "isotope": "33S", "quadrupole_coupling_size_MHz": 8.67, "highest_NQR_line_MHz": 4.72}, "S3": {"Vzz_1e21_V_per_m2": 3.87, "asymmetry": 0.72, "isotope": "33S", "quadrupole_coupling_size_MHz": 6.49, "highest_NQR_line_MHz": 3.52}}}, "ground_state": {"method": "r²SCAN+rVV10", "program": "dft", "energy_above_hull_meV_per_atom": 21, "magnetic_order": "none"}, "notes_on_the_results": {"notes": ["By Löwdin's projections, In1's p orbital along the axis of Vzz holds 0.82 electrons, and the two across it 0.44 each on average; In3's p orbital along the axis of Vzz holds 0.67 electrons, and the two across it 0.47 each on average; In4's p orbital along the axis of Vzz holds 0.67 electrons, and the two across it 0.46 each on average. These counts move charge from anions to cations, so they compare only between sites with like neighbours, and to about 0.03 electron. In our tests such counts followed large changes of a gradient, but not always those of about 10%.", "The remaining notes are on the crystal's structure and ground state.", "At its size, the gap in r²SCAN+rVV10 is typically 20 to 40% too narrow, by our tests, and can be under half the real one."]}, "run_times": {"this_property": ["r²SCAN+rVV10 single point with electric field gradients (28 atoms, 56 k-points): 14 s on 16 vCPUs (AMD EPYC).", "r²SCAN+rVV10 single point (28 atoms, 56 k-points): 24 s on 16 vCPUs (AMD EPYC).", "Together these used 10 vCPU-minutes."]}}